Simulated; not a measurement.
{"formula": "CuSiO3", "space_group": "R-3", "property": "surface energy and band edges", "of": {"face": "(1 0 -1 1)", "termination": "Cu, with 2 O at 0.62 Å beneath it as cut"}, "method": {"name": "r²SCAN on a slab, with HSE06 for the band edges that are marked so", "program": "dft", "known_error": "Magnets with a gap are untested, and on ten faces of other crystals ionisation energies were on average 0.8 eV too low in r²SCAN and 0.4 eV off in HSE06, and up to 1.7 and 1.1 too low."}, "notes": ["The slab was started in the crystal's magnetic order, and no other was tried at the face.", "The band edges are the crystal's own, and leave out the face's states in the gap.", "The moments are sizes, for each element's outermost atoms, however deep those lie. Each is within a sphere whose radius is about 0.4 of its atom's shortest bond, so a change in that bond at the face changes the value by that alone.", "The cut breaks 8.5 Cu–O (1.91 to 1.94 Å) bonds per nm², for the two new faces together.", "The slab's atoms weren't shaken in DFT, so any distortion that orders the orbitals at the face may have been missed. In our tests with a U on six faces whose ions have a choice of orbitals, shaking lowered two surface energies, by 12 and 23%.", "The slab is bare and stoichiometric. A learned potential (PET-OMat) chose its cut and starting positions, from which r²SCAN relaxed it, with its middle held. A reconstruction may have been missed.", "The remaining notes are on the crystal's structure and ground state.", "r²SCAN can choose the wrong magnetic order, or give one to a crystal that really has none."], "caution": "Some of these results are doubtful; see the notes after them.", "structure": {"cell": {"a": 14.459, "c": 7.736}, "sites": [["Cu", "18f", 0.0102, 0.4089, 0.4448], ["Si", "18f", 0.0423, 0.825, 0.5372], ["O", "18f", 0.0166, 0.7173, 0.4304], ["O", "18f", 0.0573, 0.5543, 0.375], ["O", "18f", 0.0707, 0.1817, 0.4155]], "relaxed_in": "r²SCAN", "starting_structure": "a measured one from the Crystallography Open Database", "slab": {"atoms": 180, "thickness_A": 19.7, "surface_cell": {"a": 9.81, "b": 14.46, "gamma": 90.0}}}, "values": {"surface_energy_J_per_m2": 0.66, "ionisation_energy_eV": 6.62, "electron_affinity_eV": 4.77, "ionisation_energy_hse06_eV": 7.62, "electron_affinity_hse06_eV": 3.31, "gap_at_face_eV": 1.23, "empty_surface_states_below_conduction_bottom_eV": 0.62, "tensile_surface_stress_averaged_over_directions_N_per_m": 0.2, "outer_atoms_move_out_from_slab_middle_A": {"Cu": -0.66}, "moment_within_spheres_of_topmost_atoms_μB": {"Cu": 0.52}, "their_moment_within_spheres_in_the_crystal_μB": {"Cu": 0.67}}, "ground_state": {"method": "r²SCAN", "program": "dft", "energy_above_hull_meV_per_atom": 50, "magnetic_order": "antiferromagnetic"}, "notes_on_the_results": {"notes": ["Relaxing moves Cu atoms by up to 1.5 Å, so the values are of a face that has rearranged, and may no longer end as it was cut.", "The remaining notes are on the crystal's structure and ground state.", "Without a U, the gap in r²SCAN of a compound with moments on an open d shell can be several times too narrow."]}, "run_times": {"this_property": ["The learned potential PET-OMat, first guess at the structure, which DFT may not use (60 atoms): 12 s on 4 vCPUs (AMD EPYC).", "The learned potential PET-OMat, screening and relaxations of candidate slabs, 6 runs: from 10 s (at most 96 atoms) to 22 min (at most 200 atoms, 9 faces) on 16 vCPUs (AMD EPYC), summing to 31 min.", "r²SCAN relaxation in a fixed cell, 6 runs (spin-polarised, cell with vacuum): from 3.0 min (120 atoms, 4 k-points, 5 steps) to 8.0 min (180 atoms, 6 k-points, 8 steps) on 16 vCPUs (AMD EPYC), summing to 33 min.", "r²SCAN single point, 12 runs (spin-polarised): from 37 s (60 atoms, 24 k-points) to 6.4 min (180 atoms, 9 k-points, cell with vacuum) on 16 vCPUs (AMD EPYC), summing to 28 min.", "r²SCAN single point with band energies, 4 runs (spin-polarised): from 19 s (60 atoms, 3×3×3 k-mesh, bands at 1 k-point) to 10 min (180 atoms, 9 k-points, bands at 14 k-points, cell with vacuum) on 16 vCPUs (AMD EPYC), summing to 30 min.", "HSE06 single point with band energies (60 atoms, 2×2×2 k-mesh, bands at 2 k-points, spin-polarised): 81 s on 32 vCPUs (AMD EPYC).", "HSE06 single point, 3 runs (120 atoms, spin-polarised, cell with vacuum): from 50 min (2 k-points) to 12 h (4 k-points) on 32 vCPUs, summing to 17 h.", "Together these used 574 vCPU-hours.", "These runs were for 3 cuts of its faces together."]}}